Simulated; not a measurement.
{"formula": "Mg15Cr", "space_group": "P-6m2", "property": "altermagnetism and spin splitting", "method": {"name": "r²SCAN", "program": "dft", "known_error": "Its classing of a given order agreed with a second analysis for all 137 antiferromagnets in our tests, so it is as sure as the calculated order and structure."}, "notes": ["These values belong to the calculated collinear order, which may well not be the real one, and another order would have others.", "The remaining notes are on the crystal's structure and ground state.", "r²SCAN puts the magnetic metals Cr, Fe and Co too low in energy beside many of their compounds, so one that has been made can seem unstable, most of all where that element is among its competing phases.", "r²SCAN can give a metal moments that are too large, or that the real one lacks, and can choose the wrong order."], "caution": "The crystal's structure or ground state is in some doubt; see the notes after the results.", "values": {"is_altermagnet": false, "largest_spin_moment_within_a_sphere_μB": 4.11}, "structure": {"cell": {"a": 6.317, "c": 10.209}, "sites": [["Mg", "1a", 0, 0, 0], ["Mg", "2h", "1/3", "2/3", 0.2482], ["Mg", "3j", 0.5007, 0.4993, 0], ["Mg", "3k", 0.4993, 0.5007, 0.5], ["Mg", "6n", 0.8353, 0.1647, 0.2546], ["Cr", "1b", 0, 0, 0.5]], "relaxed_in": "r²SCAN", "starting_structure": "a calculated one from the Alexandria database"}, "ground_state": {"method": "r²SCAN", "program": "dft", "energy_above_hull_meV_per_atom": 34, "magnetic_order": "antiferromagnetic"}, "notes_on_the_results": {"notes": ["In the calculated order, spins are opposed in 2/3 of the Cr–Cr pairs at 6.32 Å. The real crystal's pattern can be another.", "It isn't an altermagnet, since a translation takes one spin's atoms to the other's, which makes the two spins' bands the same at every k-point. None of the orders that were searched is one.", "The remaining notes are on the crystal's structure and ground state.", "A non-collinear magnetic order, of which none was calculated, is likely to be lower.", "In its magnetic order, a distortion strains the crystal by up to 0.2%, which is averaged out in the structure that is given."]}}